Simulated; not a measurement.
{"formula": "BaEuAg2S2F2", "space_group": "P4mm", "property": "electric field gradients and quadrupole couplings", "method": {"name": "r²SCAN", "program": "dft", "known_error": "In our tests on 74 crystals, none a known magnet or with a U, 83 quadrupole couplings lay typically 10% from the measured ones, but small ones can be far off, and in four salts with nearly degenerate d orbitals Fe's Mössbauer splittings were mostly 1.6 to 3 times too large."}, "notes": ["The gradients are for atoms at rest. Vzz is the tensor's principal value of largest size. A coupling is the size of eQVzz/h, for the isotope's tabulated quadrupole moment Q (Stone, IAEA, INDC(NDS)-0833, 2021). A site's number counts its element's sites in the structure's order.", "Spin–orbit coupling is left out, which can move the gradients at and beside Eu. In our tests it moved some heavy elements' by next to nothing, and Bi's in Bi₂Se₃ by over half.", "We haven't compared a gradient at Eu with measurement, so the known error doesn't cover it.", "The gradients are those of the magnetic state, whose order, uneven filling of the orbitals or slight distortion can give a site a gradient or an asymmetry that the structure's symmetry forbids. Where it makes a site's atoms differ, the largest is given. An NQR line leaves out the hyperfine field of that order, which would split it.", "The remaining notes are on the crystal's structure and ground state.", "r²SCAN can make the volume of a compound of divalent Eu 5% too small.", "r²SCAN can choose the wrong magnetic order in a metal."], "caution": "Some of these results are doubtful; see the notes after them.", "structure": {"cell": {"a": 4.129, "c": 9.26}, "sites": [["Ag", "2c", 0.5, 0, 0], ["Ba", "1a", 0, 0, 0.347], ["Eu", "1b", 0.5, 0.5, 0.6735], ["S", "1a", 0, 0, 0.8143], ["S", "1b", 0.5, 0.5, 0.1889], ["F", "2c", 0.5, 0, 0.5241]], "relaxed_in": "r²SCAN", "starting_structure": "a calculated one from the Open Quantum Materials Database"}, "values": {"sites": {"Ag": {"Vzz_1e21_V_per_m2": 1.22, "asymmetry": 0.8}, "Ba": {"Vzz_1e21_V_per_m2": -0.71, "asymmetry": 0.0, "isotope": "137Ba", "quadrupole_coupling_size_MHz": 4.03, "highest_NQR_line_MHz": 2.01}, "Eu": {"Vzz_1e21_V_per_m2": 7.02, "asymmetry": 0.0, "isotope": "151Eu", "quadrupole_coupling_size_MHz": 153, "highest_NQR_line_MHz": 46.0}, "S1": {"Vzz_1e21_V_per_m2": 2.29, "asymmetry": 0.0, "Vzz_axis": "along c", "isotope": "33S", "quadrupole_coupling_size_MHz": 3.84, "highest_NQR_line_MHz": 1.92}, "S2": {"Vzz_1e21_V_per_m2": 4.06, "asymmetry": 0.0, "Vzz_axis": "along c", "isotope": "33S", "quadrupole_coupling_size_MHz": 6.8, "highest_NQR_line_MHz": 3.4}, "F": {"Vzz_1e21_V_per_m2": -1.75, "asymmetry": 0.23}}}, "ground_state": {"method": "r²SCAN", "program": "dft", "energy_above_hull_meV_per_atom": 38, "magnetic_order": "ferromagnetic", "kind_of_order_is_decided_in_this_method": false}, "notes_on_the_results": {"notes": ["By Löwdin's projections, S1's p orbital along the axis of Vzz holds 1.60 electrons, and the two across it 1.63 each on average; S2's p orbital along the axis of Vzz holds 1.60 electrons, and the two across it 1.65 each on average. These counts move charge from anions to cations, so they compare only between sites with like neighbours, and to about 0.03 electron. In our tests an imbalance of under 0.2 electron followed the gradient poorly.", "At Ag, Ba, Eu and F, a coarser mesh of k-points may change the gradient by up to a quarter, or by 0.04 × 10²¹ V/m² where it is small.", "The remaining notes are on the crystal's structure and ground state.", "The magnetic order is undecided, since the lowest states are too close to rank with confidence.", "r²SCAN puts europium's filled 4f states too high, which often closes a gap, and then makes its magnetic order unreliable. In that functional the crystal's electrons nearly fill whole bands, so the real one may well be a semiconductor."]}, "run_times": {"this_property": ["r²SCAN single point with electric field gradients, 2 runs (8 atoms, spin-polarised): 98 s (1,210 k-points) and 2.6 min (2,352 k-points) on 16 vCPUs (Intel Xeon).", "r²SCAN single point (8 atoms, 576 k-points, spin-polarised): 3.3 min on 4 vCPUs (Intel Xeon).", "Together these used 81 vCPU-minutes."]}}